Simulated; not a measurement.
{"title": "A matched pair for the selective deposition of Mo: Mo(NMe₂)₄, with no inhibitor, on Mo(110) and on Ta₂O₅", "precursor": "Mo(NMe₂)₄ [tetrakis(dimethylamido)molybdenum]", "co-reactant": "H₂ [hydrogen]", "series": ["Selective deposition: each precursor, with no inhibitor, on two surfaces. The first is bare Mo(110), and the second is amorphous Ta₂O₅ with 4.7 OH per nm²", "Selective deposition: Mo(NMe₂)₄ [tetrakis(dimethylamido)molybdenum], with no inhibitor, on two surfaces. The first is bare Mo(110), and the second is each member in turn"], "method": "Plane-wave PAW DFT, on periodic slabs. Learned potentials quenched any glass and proposed the poses and paths, and r²SCAN+rVV10 refined the lowest, so it gives the structures, bond lengths and charges. The other functionals' energies are single points on those structures, with hybrids only where the slab has a gap. A lower pose or path may exist, and only a few sorts of first reaction were searched.", "known_errors": "Such calculations failed our test of whether they predict a measured selectivity. A kinetic rule, which we fixed beforehand, turned their energies into a call of growth on one surface, on the other, or with no selectivity. It was right for 22 of 50 published cases (44%), where always saying “no selectivity” is right for 25. Of the 25 selective cases it got 6 and had 3 backwards, and it called 9 of the other 25 selective. Where all the functionals agreed it was right for 19 of 38. On 24 further cases it got 11, as does that same guess. This tests the slabs, the energies and that rule together, and says nothing of any one energy's accuracy. The simpler comparisons of rates that are given here weren't tested themselves, and neither they nor the methods' agreement should be read as a forecast of whether or where a film grows. Each surface is one small, ideal patch, which is taken to stay as it is. A rate is that of the most reactive site that was found, however scarce, so a face with few such sites can seem as reactive as one with many. Steps, grain boundaries, dirt, later reactions, the precursor's decomposition in the gas and the growth of nuclei are left out, so a ratio of first steps' rates isn't a film's selectivity. This method's transition states missed our check against measurements: r²SCAN+rVV10 put 18 of 19, mostly of small molecules on silicon and metals, lower against the gas than experiments do, and was off by 0.38 eV on average (76% of their mean size, or 3.7 decades in a rate at 250 °C), and rev-vdW-DF2 by 0.30 eV (59%). A second check judged r²SCAN+rVV10's mean errors by pass marks that we fixed beforehand. Its measurements are mostly of small molecules, and its desorptions mostly of weakly bound ones, near 200 K. The 55 free-energy barriers to desorption from metals were 22% off, mostly too high, which passes, but is no better than guessing one value for all (rev-vdW-DF2 was 30% off, mostly too low, and misses). Without Au and Ag r²SCAN+rVV10's error is 32%, which would miss. The 31 on bare oxides and graphite were 18% off, which passes (rev-vdW-DF2 was 29% off, and misses). The 20 prefactors of desorption were 1.5 decades off, mostly too high, which only just passes, but is no better than guessing one value for all. The 16 free-energy barriers to a first reaction on metals were 26% off, mostly too low, which misses (rev-vdW-DF2 was 26% off, mostly too low, and misses). The 14 free-energy barriers to a layer's decomposition on metals were 51% off, mostly too high, which misses, and is no better than guessing one value for all (rev-vdW-DF2 was 50% off, and misses). The worst was four times too high, in a perfect layer that left its fragments no free site, and 3 more layers gave no value. The 10 chances that a precursor reacts at a collision were 4.2 decades off, too high in 8, which misses, and is no better than guessing one value for all (rev-vdW-DF2 was 4.0 decades off, too high in 8, and misses). About half of those references are our estimates from the dose that saturates a face, whereas the calculation is for its best site. The 12 chances that H₂ or CH₄ reacts at a collision with a metal were 1.6 decades off, too high in 12, which passes (rev-vdW-DF2 was 1.0 decades off, too high in 10, and passes). The 43 full layers' densities were 27% off, which misses. On metals the outcome was right for 42 of 43 molecules that react on heating, and 18 of 27 that leave whole, which misses. Another 5 of its slowest cases hadn't ended. No rate was checked for a precursor of Mo, Ru or Hf, on a native oxide, or for any precursor on a layer. The Ta₂O₅ slab isn't in its lowest form. The values here count from the slab as it was prepared, unless they say otherwise.", "definitions": "Energies are electronic ones, in eV, with no zero-point term. A binding energy, a top and a reaction energy count from the surface and the molecule apart, and are negative where they lie lower. A reaction's top is its highest saddle, or what stands in for one, and its products may lie higher still. Its barrier is that top above the whole molecule's bound state, as it's given. No barrier was searched between that state and the gas or a path's start, so the desorption barrier is taken as the binding's size. A reaction's values are those of the site where its path was followed, and its product may lie lower at another. A table of the fastest reaction's rates takes each method's own fastest at each temperature. A star marks what is bound to the surface, and ·H a molecule or ligand that has taken up a hydrogen.", "rates": {"about": "Rates are by transition-state theory, from each named method's energies on r²SCAN+rVV10's structures, with a value for each temperature. The spread is the range of the methods' logarithms. rev-vdW-DF2 and optB88-vdW are close kin, so their agreement shows little. Gases are ideal, with their translation, rigid rotation, symmetry number and spin. Calculated vibrations are r²SCAN+rVV10's harmonic ones, of the whole molecule and of the surface's light atoms that it engages. A small imaginary one counts as real, and any under 50 cm⁻¹ is raised to that. Estimated vibrations come from a rule of ours, which turns a gas's rigid motions into soft vibrations and is fitted to calculated ones, so their prefactors are only typical ones. On 919 calculated states, most of them outside that fit, it misses the free energy's thermal part by 12% on average (about 13-fold in a rate at 280 °C), and by far more with bulky ligands, so it's shifted to match a like calculated state where there is one. Every site is taken to cover 0.2 nm², to match the calculated one, to ignore its neighbours and to trap each molecule that strikes it while it's empty. Desorption follows from that by detailed balance. “At once” marks a constant over kT/h, about 10¹³ s⁻¹, where this theory fails and no spread is given. A reaction's rate is how fast an unreacted site is converted for good, if that were its only reaction. A product can fall back until its by-product leaves, or until a further step uses it up, which is assumed to take a second. Only the time that a site spends unreacted is counted, so a rate can exceed that step's. An H atom that splits off an arriving molecule on a metal is assumed not to return. The rate includes the wait for a molecule, so it can't exceed the collisions, and methods that all reach that limit may still differ on the barrier. Tunnelling, other conformers and a weakly bound molecule's free gliding are left out, so the spread isn't the whole error. These are single steps on an ideal face, and not rates of growth.", "celsius": [150, 250, 350], "pressures_Pa": {"precursor": 10, "co-reactant": 100}}, "surfaces": {"Mo(110)": {"is": "bare Mo(110)", "work_function_eV": {"r²SCAN+rVV10": 4.74}}, "Ta₂O₅": {"is": "amorphous Ta₂O₅ with 4.7 OH per nm²", "note": "This is one patch of 1.3 nm² of one glass, whose sites differ from each other and from other patches'.", "slab's_band_edges_from_the_vacuum_eV": {"r²SCAN+rVV10": {"highest_filled": -6.63, "lowest_empty": -2.87}, "HSE06-D3(BJ)": {"highest_filled": -7.41, "lowest_empty": -2.54}}}}, "precursor_on_the_clean_surfaces": {"Mo(110)": {"cell": "1.12 nm², 64 atoms before the gas, 3×3 k-points and 510 eV", "doubts": ["Some of these results are doubtful; see the notes after them."], "whole_molecule": {"held_by": "4 bonds between its Mo and the face's Mo and 3 bonds between its N and the face's Mo", "shortest_distances_Å": {"its Mo to the face's Mo": 2.58, "its N to the face's Mo": 2.17}, "its_most_stretched_bond": "Mo–N, by 21%", "bader_charge_of_the_bound_molecule_e": -1.09, "binding_energy_eV": {"r²SCAN+rVV10": -4.32, "rev-vdW-DF2": -3.89, "optB88-vdW": -3.87, "spread": "0.45 eV (10%)"}, "vibrations": "calculated", "desorption": {"log10_prefactor_per_second_at_250_C": 22.2, "log10_rate_constant_per_second": {"r²SCAN+rVV10": [-28.9, -19.1, -12.5], "rev-vdW-DF2": [-23.8, -15.0, -9.1], "optB88-vdW": [-23.6, -14.8, -8.9], "spread": [5.3, 4.3, 3.6]}}}, "fastest_reaction_by_r²SCAN+rVV10_at_250_C": {"equation": "Mo(NMe₂)₄ → C₈H₂₃MoN₄* + H*, by C–H scission", "doubts": ["Some of these results are doubtful; see the notes after them."], "sort": "scission of one of its C–H bonds", "lengths_at_its_top_Å": {"C–H, parting": 1.52}, "bader_charge_of_the_gas's_atoms_at_its_end_e": -1.89, "barrier_eV": {"r²SCAN+rVV10": 0.38, "rev-vdW-DF2": 0.35, "optB88-vdW": 0.45, "spread": "0.10 eV (26%)"}, "top_eV": {"r²SCAN+rVV10": -3.94, "rev-vdW-DF2": -3.54, "optB88-vdW": -3.42, "spread": "0.52 eV (13%)"}, "reaction_energy_eV": {"r²SCAN+rVV10": -5.67, "rev-vdW-DF2": -5.12, "optB88-vdW": -4.99, "spread": "0.68 eV (12%)"}, "vibrations": "calculated and estimated", "log10_prefactor_per_second_at_250_C": 13.0, "notes_on_the_results": {"doubts": ["Its reaction energy is that of a lower form of the product, to which no way was calculated."]}}, "log10_rate_of_the_fastest_reaction_per_site_per_second": {"r²SCAN+rVV10": [4.2, 4.1, 4.1], "rev-vdW-DF2": [4.2, 4.1, 4.1], "optB88-vdW": [4.2, 4.1, 4.1], "spread": [0.0, 0.0, 0.0]}, "other_reactions": [{"equation": "Mo(NMe₂)₄ → Mo(NMe₂)₃* + NMe₂*", "doubts": ["Some of these results are doubtful; see the notes after them."], "r²SCAN+rVV10": {"top_eV": -4.27, "reaction_energy_eV": -5.16}, "notes_on_the_results": {"doubts": ["One of its bonds parts where no saddle was located, so its saddle is that of another stage."]}}], "notes_on_the_results": {"doubts": ["The bound molecule has a bond far longer than in the gas (Mo–N, by 21%), so it's only loosely called whole."]}}, "Ta₂O₅": {"cell": "1.27 nm², 102 atoms before the gas, 1×1 k-points and 540 eV", "whole_molecule": {"held_by": "1 bond between its N and the face's Ta and 1 bond between its Mo and the face's O", "shortest_distances_Å": {"its N to the face's Ta": 2.21, "its Mo to the face's O": 2.13}, "its_most_stretched_bond": "Mo–N, by 15%", "bader_charge_of_the_bound_molecule_e": 0.43, "binding_energy_eV": {"r²SCAN+rVV10": -2.13, "rev-vdW-DF2": -1.93, "optB88-vdW": -2.32, "HSE06-D3(BJ)": -1.84, "ωB97M-V": -1.84, "spread": "0.48 eV (23%)"}, "vibrations": "calculated", "desorption": {"log10_prefactor_per_second_at_250_C": 22.1, "log10_rate_constant_per_second": {"r²SCAN+rVV10": [-1.1, 3.4, 6.4], "rev-vdW-DF2": [1.3, 5.3, 8.0], "optB88-vdW": [-3.3, 1.6, 4.9], "HSE06-D3(BJ)": [2.4, 6.2, 8.7], "ωB97M-V": [2.5, 6.2, 8.8], "spread": [5.8, 4.6, 3.9]}}}, "fastest_reaction_by_r²SCAN+rVV10_at_250_C": {"equation": "O–H* + Mo(NMe₂)₄ → O–Mo(NMe₂)₃* + HNMe₂", "doubts": ["Some of these results are doubtful; see the notes after them."], "sort": "exchange of its NMe₂ with the face's O–H", "reaction_energy_with_the_by_product_in_the_gas_eV": {"r²SCAN+rVV10": -1.28, "rev-vdW-DF2": -1.12, "optB88-vdW": -1.34, "HSE06-D3(BJ)": -1.4, "spread": "0.28 eV (22%)"}, "desorption_barrier_of_the_by_product_eV": {"r²SCAN+rVV10": 0.81, "rev-vdW-DF2": 0.7, "optB88-vdW": 0.82, "HSE06-D3(BJ)": 0.72, "spread": "0.12 eV (15%)"}, "vibrations": "calculated", "notes_on_the_results": {"doubts": ["No barrier was found on the path to its product, so its rate is an upper limit."]}}, "log10_rate_of_the_fastest_reaction_per_site_per_second": {"r²SCAN+rVV10": [4.2, 4.1, 4.1], "rev-vdW-DF2": [4.2, 4.1, 4.1], "optB88-vdW": [4.2, 4.1, 4.1], "HSE06-D3(BJ)": [4.2, 4.1, 4.1], "spread": [0.0, 0.0, 0.0]}}}, "co_reactant_on_the_clean_surface": {"Mo(110)": {"cell": "1.12 nm², 64 atoms before the gas, 3×3 k-points and 510 eV", "whole_molecule": {"held_by": "2 bonds between its H and the face's Mo", "shortest_distances_Å": {"its H to the face's Mo": 1.88}, "its_most_stretched_bond": "H–H, by 17%", "bader_charge_of_the_bound_molecule_e": -0.17, "binding_energy_eV": {"r²SCAN+rVV10": -0.5, "rev-vdW-DF2": -0.4, "optB88-vdW": -0.35, "spread": "0.15 eV (30%)"}, "vibrations": "calculated", "desorption": {"log10_prefactor_per_second_at_250_C": 14.5, "log10_rate_constant_per_second": {"r²SCAN+rVV10": [9.2, 10.2, 10.9], "rev-vdW-DF2": [10.3, 11.1, 11.7], "optB88-vdW": [10.9, 11.6, 12.1], "spread": [1.7, 1.4, 1.2]}}}, "fastest_reaction_by_r²SCAN+rVV10_at_250_C": {"equation": "H₂ → H* + H*", "sort": "scission of its H–H bond", "lengths_at_its_top_Å": {"H–H, parting": 1.06}, "bader_charge_of_the_gas's_atoms_at_its_end_e": -0.98, "barrier_eV": {"r²SCAN+rVV10": 0.05, "rev-vdW-DF2": 0.07, "optB88-vdW": 0.08, "spread": "0.03 eV"}, "top_eV": {"r²SCAN+rVV10": -0.45, "rev-vdW-DF2": -0.34, "optB88-vdW": -0.27, "spread": "0.18 eV (40%)"}, "reaction_energy_eV": {"r²SCAN+rVV10": -1.62, "rev-vdW-DF2": -1.41, "optB88-vdW": -1.33, "spread": "0.29 eV (18%)"}, "vibrations": "calculated"}, "log10_rate_of_the_fastest_reaction_per_site_per_second": {"r²SCAN+rVV10": [6.3, 6.2, 6.2], "rev-vdW-DF2": [6.3, 6.2, 6.1], "optB88-vdW": [6.2, 6.2, 6.1], "spread": [0.1, 0.0, 0.1]}}}, "co_reactant_on_what_the_precursor_leaves_at_250_C": {"Ta₂O₅": {"the_fragment": "It's the product of O–H* + Mo(NMe₂)₄ → O–Mo(NMe₂)₃* + HNMe₂. The fragment is taken as given. By r²SCAN+rVV10 at 250 °C and 10 Pa it forms at 10^4.1 s⁻¹ for each site. An atom that is called the face's may be the fragment's.", "cell": "1.27 nm², 129 atoms before the gas, 1×1 k-points and 540 eV", "doubts": ["Some of these results are doubtful; see the notes after them."], "whole_molecule": {"held_by": "2 bonds between its H and the face's Mo", "shortest_distances_Å": {"its H to the face's Mo": 1.75}, "its_most_stretched_bond": "H–H, by 27%", "bader_charge_of_the_bound_molecule_e": -0.19, "binding_energy_eV": {"r²SCAN+rVV10": -0.23, "rev-vdW-DF2": -0.16, "optB88-vdW": -0.13, "HSE06-D3(BJ)": 0.01, "spread": "0.24 eV (104%)"}, "vibrations": "calculated", "desorption": {"log10_rate_constant_per_second": {"r²SCAN+rVV10": ["at once", "at once", "at once"], "rev-vdW-DF2": ["at once", "at once", "at once"], "optB88-vdW": ["at once", "at once", "at once"], "HSE06-D3(BJ)": ["at once", "at once", "at once"]}}}, "fastest_reaction_by_r²SCAN+rVV10_at_250_C": {"equation": "Mo(NMe₂)₃* + H₂ → MoH(NMe₂)₂* + HNMe₂", "sort": "transfer of its hydrogen to the fragment's NMe₂", "lengths_at_its_top_Å": {"H–H, parting": 1.01, "H–N, forming": 1.38, "Mo–H, forming": 1.88}, "barrier_eV": {"r²SCAN+rVV10": 1.08, "rev-vdW-DF2": 1.07, "optB88-vdW": 1.08, "HSE06-D3(BJ)": 0.94, "spread": "0.14 eV (13%)"}, "top_eV": {"r²SCAN+rVV10": 0.85, "rev-vdW-DF2": 0.91, "optB88-vdW": 0.96, "HSE06-D3(BJ)": 0.95, "spread": "0.11 eV (13%)"}, "reaction_energy_with_the_by_product_in_the_gas_eV": {"r²SCAN+rVV10": 0.76, "rev-vdW-DF2": 0.73, "optB88-vdW": 0.81, "HSE06-D3(BJ)": 0.77, "spread": "0.08 eV (11%)"}, "desorption_barrier_of_the_by_product_eV": {"r²SCAN+rVV10": 0.85, "rev-vdW-DF2": 0.69, "optB88-vdW": 0.8, "HSE06-D3(BJ)": 0.89, "spread": "0.20 eV (24%)"}, "vibrations": "calculated", "log10_prefactor_per_second_at_250_C": 13.3}, "log10_rate_of_the_fastest_reaction_per_site_per_second": {"r²SCAN+rVV10": [-7.4, -5.3, -3.9], "rev-vdW-DF2": [-8.0, -5.8, -4.4], "optB88-vdW": [-8.6, -6.3, -4.7], "HSE06-D3(BJ)": [-8.5, -6.2, -4.7], "spread": [1.2, 1.0, 0.8]}, "notes_on_the_results": {"doubts": ["The bound molecule has a bond far longer than in the gas (H–H, by 27%), so it's only loosely called whole.", "D3's coefficients for Mo switch near these structures, by a step of about 0.09 eV for each such atom, so HSE06-D3(BJ)'s values are less sure."]}}}, "comparison": {"about": "These are calculated steps on ideal slabs, and no forecast of whether or where a film grows, even where the methods agree. A rule that we built on such steps called 22 of 50 published cases of selective deposition rightly (44%), where always saying “no selectivity” gets 25. What follows comes from the same states as the rates above. The precursor's uptake is how often an empty site gains it for at least a second. Where the bound molecule stays that long, every collision is assumed to count, less any that a calculated saddle before that state turns back. Otherwise it's the collisions times the chance of its likeliest reaction that leaves its central atom there. It has a range where a product can fall back or carry that atom off, or where the whole molecule, if it ignored its neighbours, would fill most sites but leaves within a second, as the further step that uses that state up takes a second or no time. Where r²SCAN+rVV10 has a by-product leave within that second, its calculated exit is the further step, and gives no range.", "log10_of_the_precursor's_uptake_on_Mo(110)_over_that_on_Ta₂O₅": {"r²SCAN+rVV10": [0.0, 0.0, 0.0], "rev-vdW-DF2": [0.0, 0.0, 0.0], "optB88-vdW": [0.0, 0.0, 0.0], "spread": [0.0, 0.0, 0.0]}, "at_250_C": "By r²SCAN+rVV10, on Mo(110) the precursor binds by 4.3 eV and stays, and is assumed to be taken up at every collision, which is an upper limit, as any barrier on its way in is left out. On Mo(110) its bound state already has a bond far longer than in the gas, and so is partly reacted. On Ta₂O₅ the precursor is taken up by reacting (O–H* + Mo(NMe₂)₄ → O–Mo(NMe₂)₃* + HNMe₂), at about 10^4 s⁻¹. On Ta₂O₅ DFT didn't search for a barrier on the way to that path's start, so the rate may be too high. Its calculated uptake is within tenfold on the two by all 3 methods. It's over 1 s⁻¹ on both by all 3 methods."}, "run_times": {"about": "Measured hours of all the calculations that this pair draws on, most of which other records share. A card is a GPU.", "programs": ["dft", "dft", "PET-MAD-S 1.6.0", "simple-dftd3 1.7"], "r²SCAN+rVV10": {"core_hours": 779.94}, "rev-vdW-DF2": {"core_hours": 37.18}, "optB88-vdW": {"core_hours": 45.8}, "HSE06-D3(BJ)": {"core_hours": 107.89, "card_hours": 0.01}, "ωB97M-V": {"core_hours": 13.34, "card_hours": 0.02}, "searches, and other runs": {"core_hours": 232.96, "card_hours": 0.17}}}